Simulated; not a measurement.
{"formula": "BaPd5Si3", "space_group": "Cmcm", "property": "optical response and colour of a metal", "method": {"name": "r²SCAN", "program": "dft", "known_error": "In our tests on 21 metals, its reflectance near 633 nm missed the measured one by 4 percentage points in the median, but by 19 to 28 in copper, TiN and AuAl₂, and in an earlier test by 38 in VN."}, "notes": ["The spectrum is that of independent particles, without local fields or spin–orbit coupling. The free electrons' damping isn't calculated, but taken as 0.1 eV. The transitions between bands are smeared by 0.1 eV, and their lifetimes, which would smooth peaks and dips, are left out.", "A reflectance is a flat surface's at normal incidence, and the colour is that of its mirror reflection in daylight. They and ε are means over polarisations. The film is free-standing and has that mean ε, and the sunlight is AM1.5G. The sphere is far smaller than the wavelength, and a value for a range is a mean over photon energy.", "The lowest plasmon is taken as the first energy at which ε₁ rises through zero with an ε₂ under 2, or under 5 if that zero is sharp. The strongest peak of energy loss can lie far higher. Over 8 eV ε₁ often grazes zero, so the plasmon can be many eV wide, and another zero could have counted. Its energy hasn't been tested against measurement."], "values": {"unscreened_plasma_energy_of_free_electrons_eV": 3.24, "least_unscreened_plasma_energy_over_polarisations_eV": 2.92, "polarisation_of_plasmon_and_onset": "along a", "lowest_plasmon_eV": 15.09, "interband_onset_eV": null, "reflectance_percent": {"450 nm": 46, "550 nm": 55, "633 nm": 56, "650 nm": 56}, "permittivity_at_633_nm": {"ε1": -3.5, "ε2": 15}, "interband_ε2": {"0.5 eV": 57, "0.75 eV": 50, "1 eV": 35, "1.25 eV": 28, "1.5 eV": 24, "2 eV": 15, "3 eV": 9.5, "5 eV": 5.6}, "plasmonic_quality_−ε1/ε2_at_633_nm": 0.23, "colour_CIELAB": {"L*": 78, "a*": -1, "b*": 7, "C*": 7}, "sunlight_absorbed_by_an_opaque_piece_percent": 42, "daylight_through_a_10_nm_film_percent": 30, "width_of_hyperbolic_range_eV": 0.0, "absorption_of_a_small_sphere_in_water_um2_per_um3": {"400 to 700 nm": 22, "700 to 1350 nm": 5.4}, "mean_interband_ε2_from_800_to_2500_nm": 37}, "structure": {"cell": {"a": 3.93, "b": 12.706, "c": 12.847}, "sites": [["Ba", "4c", 0, 0.1591, 0.25], ["Pd", "4a", 0, 0, 0], ["Pd", "8f", 0, 0.2024, 0.5681], ["Pd", "8f", 0, 0.4463, 0.1449], ["Si", "4c", 0, 0.8894, 0.25], ["Si", "8f", 0, 0.3838, 0.5313]], "relaxed_in": "r²SCAN", "starting_structure": "a calculated one from the Alexandria database"}, "ground_state": {"method": "r²SCAN", "program": "dft", "energy_above_hull_meV_per_atom": 0, "magnetic_order": "none"}, "notes_on_the_results": {"notes": ["The free electrons' plasma energy is 3.24 eV (3.8 along a, 2.9 along b and 2.9 along c). The plasmon is given for light polarised along a, where the crystal conducts best. That polarisation's ε₁ first rises through zero at 3.96 eV, but with an ε₂ of 5.5 that is too damped to count as a plasmon. The lowest zero that is sharp, or has little loss, is the plasmon at 15.09 eV.", "For light polarised along a, the ε₂ of the transitions between bands is already over 1 at 0.3 eV, the lowest energy that is looked at, so no onset is given. A clear window, in which it stays under 1 just above the plasmon, is looked for only where the plasmon lies under 5 eV.", "At 633 nm, by axis, ε is −4.9 + 16i along a, −9.3 + 14i along b and 3.8 + 15i along c. Depending on the polarisation, it reflects 57% along a, 64% along b and 45% along c, a contrast of 19 points.", "The absorption of a small sphere of it in water has no strong, clear peak between 0.5 and 5 eV, but rises to 55 μm² per μm³ by 5 eV. The sphere's plasmon needs ε₁ near −3.5 and a small ε₂.", "From 0.57 eV to 1.39 eV, ε₁ is negative for one polarisation and positive for another, and that is the widest of several such stretches. But to count as hyperbolic it has to be larger in size than ε₂ in both, and no such range is 0.05 eV wide. Within that stretch it comes nearest at 1.24 eV, where ε is −3.7 + 33i along a, −6.6 + 28i along b and 3.4 + 26i along c."]}, "run_times": {"this_property": ["r²SCAN single point with independent-particle optics (18 atoms, 192 k-points, 268 bands, k·p interpolation between the k-points): 1.9 min on 16 vCPUs (AMD EPYC)."]}}